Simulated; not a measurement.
{"formula": "CsTlBr4", "space_group": "P2_12_12_1", "property": "infrared spectrum", "method": {"name": "r²SCAN+rVV10, from the harmonic vibrations at Γ and the Born charges, with the response to a field in r²SCAN", "program": "dft", "known_error": "In our tests of r²SCAN on 200 measured infrared and Raman lines of 41 crystals, half of the frequencies were within 1.6% and nine in ten within 7%, soft ones worst, but no intensity was compared with a measurement."}, "notes": ["By symmetry, the optical modes are 18A, seen in Raman spectra alone; and 17B1 + 17B2 + 17B3, seen in both Raman and infrared spectra.", "Only a few kinds of bond are examined in naming a mode's motion, so it may also stretch others.", "The lines are at their harmonic, transverse frequencies. Stability away from Γ wasn't calculated. Intensities are areas, averaged over directions and for a mole of the formula as it's written. A relative one has the largest as 100, and is null where symmetry forbids the line. Brackets give the direction of the field that is absorbed. Only the main shares of the kinetic energy are given.", "The values leave out spin–orbit coupling.", "The remaining notes are on the crystal's structure and ground state.", "The gap of a halide in r²SCAN+rVV10 is typically 25 to 35% too narrow, by our tests."], "caution": "Some of these results are doubtful; see the notes after them.", "values": {"infrared_active_lines": 51, "strongest_line_cm-1": 185, "its_intensity_km_per_mol": 46.2, "total_intensity_km_per_mol": 334, "highest_polar_longitudinal_frequency_cm-1": 210, "lines": [{"frequency_cm-1": 15, "symmetry": "B1 (∥ c)", "relative_intensity": 0, "raman_active": true, "kinetic_energy": "Br 39%, Tl 39%, Cs 22%", "motion": "shifts TlBr₄ groups"}, {"frequency_cm-1": 15, "symmetry": "A", "relative_intensity": null, "raman_active": true, "kinetic_energy": "Br 46%, Cs 29%, Tl 25%", "motion": "shifts TlBr₄ groups"}, {"frequency_cm-1": 19, "symmetry": "A", "relative_intensity": null, "raman_active": true, "kinetic_energy": "Br 46%, Tl 37%, Cs 17%", "motion": "shifts TlBr₄ groups"}, {"frequency_cm-1": 21, "symmetry": "B1 (∥ c)", "relative_intensity": 0, "raman_active": true, "kinetic_energy": "Br 40%, Tl 40%, Cs 20%", "motion": "shifts TlBr₄ groups"}, {"frequency_cm-1": 22, "symmetry": "B3 (∥ a)", "relative_intensity": 1, "raman_active": true, "kinetic_energy": "Tl 38%, Br 35%, Cs 27%"}, {"frequency_cm-1": 28, "symmetry": "B3 (∥ a)", "relative_intensity": 4, "raman_active": true, "kinetic_energy": "Tl 48%, Br 46%", "motion": "shifts TlBr₄ groups"}, {"frequency_cm-1": 28, "symmetry": "B2 (∥ b)", "relative_intensity": 2, "raman_active": true, "kinetic_energy": "Tl 39%, Br 35%, Cs 26%", "motion": "shifts TlBr₄ groups"}, {"frequency_cm-1": 29, "symmetry": "A", "relative_intensity": null, "raman_active": true, "kinetic_energy": "Br 53%, Cs 26%, Tl 21%"}, {"frequency_cm-1": 33, "symmetry": "B2 (∥ b)", "relative_intensity": 3, "raman_active": true, "kinetic_energy": "Br 52%, Cs 31%, Tl 17%"}, {"frequency_cm-1": 35, "symmetry": "B3 (∥ a)", "relative_intensity": 6, "raman_active": true, "kinetic_energy": "Br 47%, Tl 28%, Cs 24%"}, {"frequency_cm-1": 35, "symmetry": "A", "relative_intensity": null, "raman_active": true, "kinetic_energy": "Br 44%, Tl 35%, Cs 21%", "motion": "shifts TlBr₄ groups"}, {"frequency_cm-1": 37, "symmetry": "B1 (∥ c)", "relative_intensity": 1, "raman_active": true, "kinetic_energy": "Cs 48%, Br 31%, Tl 21%"}, {"frequency_cm-1": 37, "symmetry": "B2 (∥ b)", "relative_intensity": 13, "raman_active": true, "kinetic_energy": "Br 48%, Tl 34%, Cs 18%"}, {"frequency_cm-1": 38, "symmetry": "A", "relative_intensity": null, "raman_active": true, "kinetic_energy": "Br 70%, Cs 25%"}, {"frequency_cm-1": 39, "symmetry": "B2 (∥ b)", "relative_intensity": 0, "raman_active": true, "kinetic_energy": "Br 51%, Cs 33%, Tl 16%"}, {"frequency_cm-1": 41, "symmetry": "B3 (∥ a)", "relative_intensity": 0, "raman_active": true, "kinetic_energy": "Cs 49%, Br 48%"}, {"frequency_cm-1": 42, "symmetry": "B2 (∥ b)", "relative_intensity": 1, "raman_active": true, "kinetic_energy": "Br 56%, Cs 29%"}, {"frequency_cm-1": 43, "symmetry": "B1 (∥ c)", "relative_intensity": 0, "raman_active": true, "kinetic_energy": "Cs 54%, Br 35%"}, {"frequency_cm-1": 44, "symmetry": "A", "relative_intensity": null, "raman_active": true, "kinetic_energy": "Br 64%, Cs 20%, Tl 17%"}, {"frequency_cm-1": 44, "symmetry": "B2 (∥ b)", "relative_intensity": 0, "raman_active": true, "kinetic_energy": "Cs 54%, Br 32%"}, {"frequency_cm-1": 47, "symmetry": "B3 (∥ a)", "relative_intensity": 0, "raman_active": true, "kinetic_energy": "Cs 59%, Br 25%, Tl 16%"}, {"frequency_cm-1": 47, "symmetry": "B1 (∥ c)", "relative_intensity": 3, "raman_active": true, "kinetic_energy": "Cs 46%, Br 38%, Tl 16%"}, {"frequency_cm-1": 50, "symmetry": "A", "relative_intensity": null, "raman_active": true, "kinetic_energy": "Br 47%, Cs 45%"}, {"frequency_cm-1": 51, "symmetry": "B3 (∥ a)", "relative_intensity": 2, "raman_active": true, "kinetic_energy": "Br 77%, Cs 16%"}, {"frequency_cm-1": 51, "symmetry": "B1 (∥ c)", "relative_intensity": 1, "raman_active": true, "kinetic_energy": "Br 75%, Cs 16%", "motion": "turns TlBr₄ groups"}, {"frequency_cm-1": 51, "symmetry": "B2 (∥ b)", "relative_intensity": 0, "raman_active": true, "kinetic_energy": "Br 90%", "motion": "turns TlBr₄ groups"}, {"frequency_cm-1": 53, "symmetry": "A", "relative_intensity": null, "raman_active": true, "kinetic_energy": "Br 48%, Cs 30%, Tl 22%"}, {"frequency_cm-1": 53, "symmetry": "B3 (∥ a)", "relative_intensity": 0, "raman_active": true, "kinetic_energy": "Br 60%, Cs 30%"}, {"frequency_cm-1": 57, "symmetry": "B1 (∥ c)", "relative_intensity": 0, "raman_active": true, "kinetic_energy": "Br 65%, Tl 22%"}, {"frequency_cm-1": 58, "symmetry": "A", "relative_intensity": null, "raman_active": true, "kinetic_energy": "Br 74%, Cs 19%", "motion": "bends TlBr₄ groups"}, {"frequency_cm-1": 59, "symmetry": "B2 (∥ b)", "relative_intensity": 0, "raman_active": true, "kinetic_energy": "Br 67%, Cs 19%"}, {"frequency_cm-1": 60, "symmetry": "B3 (∥ a)", "relative_intensity": 0, "raman_active": true, "kinetic_energy": "Br 90%", "motion": "turns TlBr₄ groups"}, {"frequency_cm-1": 61, "symmetry": "A", "relative_intensity": null, "raman_active": true, "kinetic_energy": "Br 75%, Tl 21%", "motion": "bends TlBr₄ groups"}, {"frequency_cm-1": 62, "symmetry": "B3 (∥ a)", "relative_intensity": 14, "raman_active": true, "kinetic_energy": "Br 78%", "motion": "bends TlBr₄ groups"}, {"frequency_cm-1": 62, "symmetry": "B2 (∥ b)", "relative_intensity": 26, "raman_active": true, "kinetic_energy": "Br 83%", "motion": "bends TlBr₄ groups"}, {"frequency_cm-1": 62, "symmetry": "B1 (∥ c)", "relative_intensity": 0, "raman_active": true, "kinetic_energy": "Br 85%", "motion": "bends TlBr₄ groups"}, {"frequency_cm-1": 64, "symmetry": "B1 (∥ c)", "relative_intensity": 4, "raman_active": true, "kinetic_energy": "Br 77%, Cs 22%", "motion": "turns TlBr₄ groups"}, {"frequency_cm-1": 64, "symmetry": "A", "relative_intensity": null, "raman_active": true, "kinetic_energy": "Br 65%, Cs 34%"}, {"frequency_cm-1": 67, "symmetry": "A", "relative_intensity": null, "raman_active": true, "kinetic_energy": "Br 86%"}, {"frequency_cm-1": 67, "symmetry": "B3 (∥ a)", "relative_intensity": 59, "raman_active": true, "kinetic_energy": "Br 74%, Cs 17%", "motion": "bends TlBr₄ groups"}, {"frequency_cm-1": 68, "symmetry": "B2 (∥ b)", "relative_intensity": 36, "raman_active": true, "kinetic_energy": "Br 78%, Cs 17%"}, {"frequency_cm-1": 70, "symmetry": "B1 (∥ c)", "relative_intensity": 23, "raman_active": true, "kinetic_energy": "Br 86%", "motion": "bends TlBr₄ groups"}, {"frequency_cm-1": 70, "symmetry": "B2 (∥ b)", "relative_intensity": 5, "raman_active": true, "kinetic_energy": "Br 79%"}, {"frequency_cm-1": 72, "symmetry": "A", "relative_intensity": null, "raman_active": true, "kinetic_energy": "Br 77%, Cs 18%", "motion": "bends TlBr₄ groups"}, {"frequency_cm-1": 75, "symmetry": "B3 (∥ a)", "relative_intensity": 9, "raman_active": true, "kinetic_energy": "Br 81%, Cs 19%", "motion": "bends TlBr₄ groups"}, {"frequency_cm-1": 80, "symmetry": "B1 (∥ c)", "relative_intensity": 59, "raman_active": true, "kinetic_energy": "Br 79%", "motion": "bends TlBr₄ groups"}, {"frequency_cm-1": 82, "symmetry": "A", "relative_intensity": null, "raman_active": true, "kinetic_energy": "Br 93%", "motion": "bends TlBr₄ groups"}, {"frequency_cm-1": 82, "symmetry": "B1 (∥ c)", "relative_intensity": 11, "raman_active": true, "kinetic_energy": "Br 93%", "motion": "bends TlBr₄ groups"}, {"frequency_cm-1": 83, "symmetry": "B2 (∥ b)", "relative_intensity": 3, "raman_active": true, "kinetic_energy": "Br 92%", "motion": "bends TlBr₄ groups"}, {"frequency_cm-1": 83, "symmetry": "B3 (∥ a)", "relative_intensity": 0, "raman_active": true, "kinetic_energy": "Br 97%", "motion": "bends TlBr₄ groups"}, {"frequency_cm-1": 83, "symmetry": "B1 (∥ c)", "relative_intensity": 2, "raman_active": true, "kinetic_energy": "Br 91%", "motion": "bends TlBr₄ groups"}, {"frequency_cm-1": 86, "symmetry": "B3 (∥ a)", "relative_intensity": 5, "raman_active": true, "kinetic_energy": "Br 80%", "motion": "bends TlBr₄ groups"}, {"frequency_cm-1": 88, "symmetry": "B2 (∥ b)", "relative_intensity": 3, "raman_active": true, "kinetic_energy": "Br 76%, Cs 20%", "motion": "bends TlBr₄ groups"}, {"frequency_cm-1": 172, "symmetry": "A", "relative_intensity": null, "raman_active": true, "kinetic_energy": "Br 99%", "motion": "stretches Tl–Br symmetrically"}, {"frequency_cm-1": 172, "symmetry": "B2 (∥ b)", "relative_intensity": 1, "raman_active": true, "kinetic_energy": "Br 99%", "motion": "stretches Tl–Br symmetrically"}, {"frequency_cm-1": 174, "symmetry": "B3 (∥ a)", "relative_intensity": 8, "raman_active": true, "kinetic_energy": "Br 98%", "motion": "stretches Tl–Br symmetrically"}, {"frequency_cm-1": 175, "symmetry": "B1 (∥ c)", "relative_intensity": 2, "raman_active": true, "kinetic_energy": "Br 98%", "motion": "stretches Tl–Br symmetrically"}, {"frequency_cm-1": 184, "symmetry": "A", "relative_intensity": null, "raman_active": true, "kinetic_energy": "Br 74%, Tl 26%", "motion": "stretches Tl–Br antisymmetrically"}, {"frequency_cm-1": 184, "symmetry": "B3 (∥ a)", "relative_intensity": 82, "raman_active": true, "kinetic_energy": "Br 75%, Tl 25%", "motion": "stretches Tl–Br antisymmetrically"}, {"frequency_cm-1": 184, "symmetry": "B1 (∥ c)", "relative_intensity": 8, "raman_active": true, "kinetic_energy": "Br 75%, Tl 25%", "motion": "stretches Tl–Br antisymmetrically"}, {"frequency_cm-1": 184, "symmetry": "B2 (∥ b)", "relative_intensity": 24, "raman_active": true, "kinetic_energy": "Br 74%, Tl 26%", "motion": "stretches Tl–Br antisymmetrically"}, {"frequency_cm-1": 185, "symmetry": "B1 (∥ c)", "relative_intensity": 26, "raman_active": true, "kinetic_energy": "Br 75%, Tl 25%", "motion": "stretches Tl–Br antisymmetrically"}, {"frequency_cm-1": 185, "symmetry": "B2 (∥ b)", "relative_intensity": 100, "raman_active": true, "kinetic_energy": "Br 73%, Tl 27%", "motion": "stretches Tl–Br antisymmetrically"}, {"frequency_cm-1": 187, "symmetry": "A", "relative_intensity": null, "raman_active": true, "kinetic_energy": "Br 71%, Tl 29%", "motion": "stretches Tl–Br antisymmetrically"}, {"frequency_cm-1": 188, "symmetry": "B3 (∥ a)", "relative_intensity": 47, "raman_active": true, "kinetic_energy": "Br 73%, Tl 27%", "motion": "stretches Tl–Br antisymmetrically"}, {"frequency_cm-1": 201, "symmetry": "B1 (∥ c)", "relative_intensity": 98, "raman_active": true, "kinetic_energy": "Br 69%, Tl 31%", "motion": "stretches Tl–Br antisymmetrically"}, {"frequency_cm-1": 205, "symmetry": "A", "relative_intensity": null, "raman_active": true, "kinetic_energy": "Br 67%, Tl 33%", "motion": "stretches Tl–Br antisymmetrically"}, {"frequency_cm-1": 205, "symmetry": "B2 (∥ b)", "relative_intensity": 23, "raman_active": true, "kinetic_energy": "Br 67%, Tl 32%", "motion": "stretches Tl–Br antisymmetrically"}, {"frequency_cm-1": 209, "symmetry": "B3 (∥ a)", "relative_intensity": 2, "raman_active": true, "kinetic_energy": "Br 67%, Tl 33%", "motion": "stretches Tl–Br antisymmetrically"}]}, "structure": {"cell": {"a": 6.71, "b": 7.519, "c": 17.479}, "sites": [["Cs", "4a", 0.0909, 0.0413, 0.3674], ["Tl", "4a", 0.0826, 0.033, 0.6308], ["Br", "4a", 0.042, 0.0371, 0.1575], ["Br", "4a", 0.0815, 0.3022, 0.9574], ["Br", "4a", 0.0808, 0.6046, 0.7382], ["Br", "4a", 0.0891, 0.3263, 0.5507]], "relaxed_in": "r²SCAN+rVV10", "starting_structure": "a calculated one from the Materials Project"}, "ground_state": {"method": "r²SCAN+rVV10", "program": "dft", "energy_above_hull_meV_per_atom": 4, "magnetic_order": "none"}, "notes_on_the_results": {"notes": ["The second strongest line, at 201 cm⁻¹, is 98% as strong as the strongest, so a small error could make them change places.", "The Born charges, as means over directions and each element's atoms, are 1.35 for Cs, 2.81 for Tl and −1.04 for Br. A line's dipole needn't follow from the mean Born charges, since their principal values run from −1.66 to −0.66 for Br.", "The lowest vibration at Γ, at 15 cm⁻¹, is too near zero to tell whether the crystal would distort."]}, "run_times": {"this_property": ["r²SCAN+rVV10 finite-difference Γ-point phonons with their ground state (24 atoms, 18 k-points): 3.4 min on 16 vCPUs (AMD EPYC).", "r²SCAN DFPT permittivity and Born charges with their ground state (24 atoms, 18 k-points, further k-points of its own for the field's response): 30 s on 16 vCPUs (AMD EPYC).", "Together these used 62 vCPU-minutes."]}}